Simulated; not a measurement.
{"material": "amorphous SiO₂/largely crystalline HfO₂ with an oxide layer of 75% Pa and 25% Nb", "family": "dipole layers between amorphous silica and largely crystalline hafnia", "design": {"dopant": "Nb", "codopant": "Pa", "share": 75}, "added_cations_1e14_per_cm2": {"Nb": 1.81, "Pa": 5.44}, "method": "Learned potentials made this structure. NEP89 quenched the two films, and PET-MAD relaxed them, and then, with every mass set to 25 u, melted the middle of the stack at 5000 K, held it at 3200 K for 4.5 ps, cooled it to 1400 K in 9 ps and then to 100 K, and relaxed it. r²SCAN at 500 eV (PAW, Γ point, dipole correction) then relaxed it for up to 12 steps, towards 0.12 eV/Å. Atoms tagged 0 stayed where the potentials put them, and those tagged 2 moved as one body. The undoped stacks' and crystalline oxides' values were calculated beforehand in the DFT code, with the same PAW files. A threshold shift is the vacuum step of a blank, which is the same stack with a layer of HfO₂, less this stack's.", "check_against_measurements": "This method missed its check: for six elements, differences between mean shifts were 0.32 V off, where 0.25 was allowed and predicting no change gives 0.44. That supports a large change's direction, and not its size. The other quantities are unchecked. No measured shift was compared for Nb. No measured shift was compared for Pa.", "limits": "There is no silicon channel, gate metal or fixed charge, and the layer was put at the interface by hand. The potentials have no explicit long-range electrostatics. PET-MAD's energies favour large dipoles more than r²SCAN's do, so it probably exaggerates differences between layers. The slab's free faces can set its gap. The melt's height is fixed by an assumed volume for each oxide, which the added thickness mostly repeats.", "note": "This is one small glass. Its step scatters from glass to glass by 0.6 to 1.2 V, depending on the layer, so only the mean of many is a prediction. A state's shares are as the DFT code divides it among the atoms, and another division would give other shares.", "zero_of_the_shifts": "The blank only adds HfO₂ to HfO₂, which should shift nothing, yet its vacuum step lies 0.26 ± 0.05 V from that of the stack with no layer, for an unknown cause. So the zero of these shifts is unsure by about that much, and those from the blank were mostly more negative than the measured ones. This layer's mean shift is negative from the blank and positive from the stack with no layer, so the calculation doesn't show which way it moves a threshold.", "threshold_shift_of_all_cells_V": {"mean": -0.155, "standard_error": 0.06, "cells": 128, "mean_from_the_stack_with_no_layer": 0.11}, "r2SCAN": {"vacuum_step_hafnia_less_silica_eV": -1.395, "slab_gap_eV": 3.07, "highest_filled_state_shares": {"O": 0.91, "Si": 0.01, "Hf": 0.03, "Nb": 0.0, "Pa": 0.05}, "lowest_empty_state_shares": {"O": 0.1, "Si": 0.0, "Hf": 0.02, "Nb": 0.0, "Pa": 0.88}, "threshold_shift_V": -0.198, "largest_force_left_eV_per_angstrom": 0.458, "dopants": {"Nb": {"effective_coordination_number": 4.48, "oxygen_bond_angstrom": 1.913, "share_of_its_oxygens_on_Si": 0.2, "share_of_its_oxygens_on_Hf": 0.7}, "Pa": {"effective_coordination_number": 5.42, "oxygen_bond_angstrom": 2.185, "share_of_its_oxygens_on_Si": 0.06, "share_of_its_oxygens_on_Hf": 0.81}}, "Si_O_Si_bridges": 46, "oxygens_on_one_Si": 4, "O_O_bonds": 0}, "structure_from_the_learned_potentials": {"cell_angstrom": [10.5, 10.5, 30.0], "elements": "O O O Si O Si O Si O O O Si Si O Si O Si O O Si O O O Si Si O O O Si Si O Si O Si O Si O Si O Si O O Si O Si O O O O Si O O O O O O O O O O Si O Si O Si O O O O O Si O O O O O Hf O Hf Hf Hf Hf O O O O Hf O O Hf O O Hf O O Hf O O Hf O O O Hf O O O O Hf O Hf Hf O O O Hf O Hf O Hf O Hf O O Hf O O O O O O O O O O Hf Hf O Hf O Hf O O Hf O O O Nb O O Pa O O O Nb O O O O O O O O O Pa Pa Pa O O O O Pa Pa", "tags": "0001011001011100000101101101110001101010100110110100101011000011010100011111211122112121222222122211211121212212221112121112222121121121221221121111111111111111111111111111", "positions_angstrom": [[5.747, 2.725, 7.744], [1.735, 3.892, 5.775], [0.318, 4.396, 7.922], [6.205, 3.1, 9.246], [6.294, 5.914, 7.604], [4.542, 3.912, 11.582], [0.507, 2.08, 12.068], [0.259, 4.372, 6.294], [9.318, 0.576, 5.514], [8.496, 4.823, 12.359], [5.131, 6.697, 5.508], [9.722, 8.603, 11.39], [0.693, 4.987, 9.352], [9.963, 10.026, 12.181], [8.843, 1.992, 6.174], [10.344, 5.91, 5.891], [7.461, 5.685, 8.706], [9.013, 8.357, 6.153], [1.593, 8.544, 7.878], [6.774, 7.94, 10.707], [6.5, 4.325, 5.553], [5.675, 8.837, 9.904], [6.373, 4.407, 16.827], [5.953, 2.95, 6.155], [1.606, 7.952, 9.377], [4.471, 5.469, 11.958], [3.918, 0.04, 8.74], [9.892, 5.37, 10.259], [9.855, 5.573, 11.869], [4.262, 8.95, 9.104], [9.634, 3.344, 5.684], [9.035, 6.769, 6.355], [1.346, 0.962, 8.546], [1.424, 3.411, 11.748], [5.862, 3.231, 12.349], [6.416, 5.857, 5.975], [0.346, 8.5, 10.222], [2.049, 9.017, 6.395], [6.587, 1.86, 10.229], [10.226, 0.905, 8.577], [7.069, 6.514, 10.007], [4.352, 7.884, 7.847], [3.193, 3.701, 6.503], [1.588, 6.331, 9.282], [5.126, 6.623, 12.917], [0.735, 9.336, 5.538], [3.02, 8.424, 10.03], [4.469, 9.965, 15.533], [9.304, 1.963, 7.743], [6.615, 1.761, 11.878], [8.743, 6.346, 7.928], [9.842, 10.011, 7.85], [0.652, 4.708, 12.485], [4.4, 3.028, 5.59], [8.195, 8.715, 10.825], [3.531, 5.275, 6.984], [4.899, 3.778, 9.998], [2.594, 9.958, 13.747], [7.236, 1.981, 5.839], [2.794, 10.474, 6.502], [9.833, 9.723, 6.25], [7.792, 6.409, 5.4], [9.72, 1.082, 11.689], [8.241, 1.612, 12.206], [3.943, 6.858, 6.61], [9.704, 1.03, 10.08], [7.516, 4.09, 9.023], [9.86, 7.173, 12.218], [2.828, 7.73, 5.797], [3.059, 2.506, 7.625], [2.815, 0.906, 7.855], [5.617, 0.724, 12.599], [0.972, 5.215, 19.768], [6.106, 0.301, 20.585], [5.796, 8.158, 20.993], [2.698, 1.213, 16.142], [0.59, 5.725, 24.17], [8.637, 8.243, 16.445], [9.647, 4.281, 19.043], [4.584, 0.939, 17.09], [2.341, 8.39, 23.065], [7.589, 5.726, 24.17], [2.293, 7.88, 20.853], [4.015, 6.704, 16.039], [7.591, 6.978, 22.586], [6.824, 0.482, 16.456], [9.339, 8.389, 23.068], [6.212, 6.079, 19.615], [7.588, 4.254, 22.782], [5.837, 3.138, 23.072], [0.589, 9.504, 22.782], [9.338, 4.578, 24.597], [7.591, 0.474, 24.176], [7.587, 1.728, 22.594], [9.483, 0.425, 20.643], [0.59, 0.473, 24.176], [5.844, 9.826, 24.597], [2.34, 4.576, 24.599], [7.536, 2.666, 16.954], [2.346, 2.753, 20.927], [7.592, 9.507, 22.778], [5.803, 2.95, 20.798], [7.584, 7.544, 20.219], [2.097, 8.947, 16.866], [5.834, 1.77, 24.548], [9.331, 8.225, 21.026], [2.338, 7.018, 24.537], [0.765, 1.329, 20.461], [5.839, 7.021, 24.539], [4.088, 5.726, 24.168], [3.06, 8.265, 15.16], [4.086, 4.253, 22.779], [9.337, 9.825, 24.6], [9.341, 1.768, 24.548], [2.424, 9.085, 18.928], [0.558, 8.134, 18.758], [2.459, 3.942, 19.12], [2.337, 1.766, 24.55], [0.37, 7.032, 20.414], [5.837, 4.58, 24.594], [0.206, 8.033, 16.677], [3.93, 4.908, 20.228], [7.674, 9.057, 18.838], [2.337, 3.136, 23.074], [0.589, 6.977, 22.584], [4.09, 6.978, 22.584], [2.342, 9.824, 24.595], [7.709, 3.614, 18.966], [9.342, 7.019, 24.542], [8.635, 1.224, 18.117], [2.395, 0.026, 20.657], [0.589, 1.726, 22.592], [0.445, 2.659, 15.115], [3.684, 7.575, 18.744], [9.337, 3.138, 23.073], [4.293, 6.865, 20.408], [4.086, 1.727, 22.592], [5.842, 8.39, 23.065], [0.607, 2.76, 19.007], [4.092, 0.473, 24.175], [4.094, 9.506, 22.781], [0.073, 6.036, 17.117], [5.704, 4.228, 19.078], [0.589, 4.253, 22.782], [4.806, 2.367, 15.33], [4.021, 7.561, 13.512], [8.177, 9.879, 17.215], [3.422, 2.151, 18.641], [1.78, 3.858, 17.105], [0.726, 1.591, 16.922], [5.898, 2.127, 18.182], [1.108, 0.362, 18.596], [9.385, 3.074, 20.856], [7.66, 4.674, 14.074], [3.07, 3.185, 12.069], [6.255, 7.512, 12.17], [10.043, 10.219, 16.5], [1.448, 3.8, 10.171], [2.662, 4.637, 14.659], [7.671, 3.037, 14.857], [4.069, 4.515, 17.889], [1.22, 7.316, 15.079], [5.951, 5.683, 14.055], [3.852, 0.9, 14.052], [4.383, 4.718, 15.806], [4.219, 1.171, 20.395], [9.426, 3.563, 17.094], [9.026, 6.1, 19.719], [8.969, 5.538, 14.893], [4.174, 10.217, 18.588], [0.649, 4.784, 15.556], [7.801, 1.522, 20.279]]}, "structure_after_r2SCAN": {"cell_angstrom": [10.5, 10.5, 30.0], "elements": "O O O Si O Si O Si O O O Si Si O Si O Si O O Si O O O Si Si O O O Si Si O Si O Si O Si O Si O Si O O Si O Si O O O O Si O O O O O O O O O O Si O Si O Si O O O O O Si O O O O O Hf O Hf Hf Hf Hf O O O O Hf O O Hf O O Hf O O Hf O O Hf O O O Hf O O O O Hf O Hf Hf O O O Hf O Hf O Hf O Hf O O Hf O O O O O O O O O O Hf Hf O Hf O Hf O O Hf O O O Nb O O Pa O O O Nb O O O O O O O O O Pa Pa Pa O O O O Pa Pa", "tags": "0001011001011100000101101101110001101010100110110100101011000011010100011111211122112121222222122211211121212212221112121112222121121121221221121111111111111111111111111111", "positions_angstrom": [[5.747, 2.725, 7.744], [1.735, 3.892, 5.775], [0.318, 4.396, 7.922], [6.199, 3.122, 9.242], [6.294, 5.914, 7.604], [4.609, 4.03, 11.584], [0.549, 2.188, 12.077], [0.259, 4.372, 6.294], [9.318, 0.576, 5.514], [8.589, 5.042, 12.565], [5.131, 6.697, 5.508], [9.788, 8.707, 11.357], [0.668, 5.009, 9.36], [9.992, 10.12, 12.185], [8.843, 1.992, 6.174], [10.344, 5.91, 5.891], [7.461, 5.685, 8.706], [9.013, 8.357, 6.153], [1.593, 8.544, 7.878], [6.868, 8.006, 10.651], [6.5, 4.325, 5.553], [5.73, 8.871, 9.86], [7.326, 4.836, 16.312], [5.953, 2.95, 6.155], [1.638, 7.98, 9.384], [4.674, 5.582, 11.978], [3.918, 0.04, 8.74], [9.885, 5.369, 10.307], [9.918, 5.674, 11.915], [4.296, 8.956, 9.098], [9.634, 3.344, 5.684], [9.035, 6.769, 6.355], [1.346, 0.962, 8.546], [1.478, 3.509, 11.738], [5.825, 3.21, 12.352], [6.416, 5.857, 5.975], [0.423, 8.64, 10.206], [2.049, 9.017, 6.395], [6.585, 1.883, 10.224], [10.226, 0.905, 8.577], [7.097, 6.552, 9.985], [4.352, 7.884, 7.847], [3.193, 3.701, 6.503], [1.551, 6.363, 9.296], [5.406, 6.689, 12.947], [0.735, 9.336, 5.538], [3.068, 8.414, 10.029], [5.116, 10.388, 15.57], [9.304, 1.963, 7.743], [6.699, 1.837, 11.864], [8.743, 6.346, 7.928], [9.842, 10.011, 7.85], [0.781, 4.838, 12.478], [4.4, 3.028, 5.59], [8.291, 8.785, 10.713], [3.531, 5.275, 6.984], [4.933, 3.862, 9.995], [3.08, 10.262, 14.006], [7.236, 1.981, 5.839], [2.794, 10.474, 6.502], [9.833, 9.723, 6.25], [7.792, 6.409, 5.4], [9.778, 1.18, 11.688], [8.315, 1.752, 12.177], [3.943, 6.858, 6.61], [9.744, 1.081, 10.084], [7.516, 4.09, 9.023], [9.976, 7.292, 12.18], [2.828, 7.73, 5.797], [3.059, 2.506, 7.625], [2.815, 0.906, 7.855], [5.826, 0.756, 12.676], [1.878, 5.725, 19.765], [7.007, 0.906, 20.584], [6.684, 8.703, 21.072], [3.424, 1.573, 16.406], [1.492, 6.272, 24.247], [9.343, 8.609, 16.574], [10.59, 4.94, 18.846], [5.411, 1.408, 17.155], [3.243, 8.936, 23.142], [8.491, 6.273, 24.247], [3.174, 8.409, 20.918], [4.728, 7.076, 16.149], [8.492, 7.525, 22.663], [7.532, 0.854, 16.604], [10.241, 8.936, 23.145], [7.106, 6.589, 19.741], [8.489, 4.801, 22.859], [6.738, 3.685, 23.149], [1.49, 10.051, 22.859], [10.24, 5.125, 24.674], [8.492, 1.02, 24.253], [8.489, 2.274, 22.671], [10.344, 0.962, 20.714], [1.491, 1.019, 24.253], [6.746, 10.373, 24.674], [3.241, 5.123, 24.677], [8.381, 3.04, 16.957], [3.225, 3.307, 20.978], [8.494, 10.054, 22.856], [6.723, 3.488, 20.896], [8.481, 8.018, 20.39], [2.794, 9.305, 16.964], [6.736, 2.317, 24.625], [10.242, 8.738, 21.113], [3.239, 7.565, 24.615], [1.598, 1.944, 20.527], [6.741, 7.568, 24.617], [4.99, 6.272, 24.245], [3.744, 8.608, 15.26], [4.988, 4.799, 22.857], [10.239, 10.371, 24.677], [10.243, 2.315, 24.625], [3.218, 9.567, 19.0], [1.372, 8.544, 18.885], [3.391, 4.481, 19.133], [3.238, 2.313, 24.628], [1.242, 7.472, 20.556], [6.738, 5.127, 24.671], [0.901, 8.371, 16.882], [4.793, 5.457, 20.288], [8.545, 9.514, 18.988], [3.239, 3.682, 23.152], [1.491, 7.524, 22.662], [4.991, 7.525, 22.662], [3.244, 10.37, 24.672], [8.618, 4.184, 18.875], [10.243, 7.566, 24.619], [9.473, 1.652, 18.122], [3.242, 0.591, 20.766], [1.491, 2.272, 22.67], [1.425, 3.004, 15.188], [4.567, 8.127, 18.815], [10.239, 3.684, 23.151], [5.177, 7.416, 20.478], [4.988, 2.273, 22.67], [6.744, 8.936, 23.143], [1.484, 3.308, 18.959], [4.993, 1.02, 24.252], [4.996, 10.052, 22.858], [0.594, 6.34, 17.341], [6.628, 4.725, 19.274], [1.491, 4.799, 22.86], [5.406, 2.735, 15.39], [4.361, 7.684, 13.604], [8.931, 10.258, 17.332], [4.33, 2.683, 18.749], [2.764, 4.619, 17.075], [1.426, 1.956, 17.017], [6.74, 2.725, 18.151], [1.883, 0.84, 18.733], [10.297, 3.519, 20.925], [8.177, 4.906, 14.469], [3.123, 3.351, 12.062], [6.443, 7.633, 12.148], [10.808, 10.53, 16.649], [1.466, 3.833, 10.152], [3.278, 5.043, 14.578], [8.586, 3.162, 14.885], [5.134, 5.001, 17.951], [1.886, 7.484, 15.341], [6.287, 5.777, 14.04], [4.294, 1.283, 14.195], [4.946, 5.097, 15.867], [5.048, 1.641, 20.495], [10.356, 3.878, 17.008], [9.905, 6.541, 19.928], [9.706, 5.765, 14.891], [4.968, 10.74, 18.705], [1.361, 5.2, 15.522], [8.719, 2.097, 20.352]]}, "run_times": ["melt and quench of 2 cells with the learned potential PET-MAD, 64 runs (172 atoms): 2,257 to 5,533 s each on 4 vCPUs (AMD EPYC, Intel Xeon).", "r²SCAN relaxation, 128 runs (172 atoms): 308 to 2,374 s each on 16 vCPUs (AMD EPYC, Intel Xeon).", "HSE06 single point, 4 runs (172 atoms): 555 to 691 s each on 16 vCPUs (AMD EPYC)."]}